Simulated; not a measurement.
{"formula": "BaCu2SnS4", "space_group": "C2", "property": "Seebeck coefficient against doping and temperature", "of": {"carriers": "holes"}, "method": {"name": "Boltzmann equation at a constant relaxation time, on HSE06's bands with spin–orbit coupling, as our own script fitted them to its levels and r²SCAN's", "program": "The DFT code and BoltzTraP2 26.3.1", "known_error": "In our only tests with gaps over 1 eV in r²SCAN, on three oxides and TiCoSb, whose gaps reach 2.2 eV, it fell short of all 14 measured coefficients, typically by a third."}, "notes": ["BoltzTraP2 interpolated the bands from 258 k-points that symmetry leaves distinct, and misses further points near the edges by about 1 meV.", "Each mass is that of one parabolic band with as many holes and the same conductivity or Seebeck coefficient.", "The values without an axis are for grains of all orientations side by side. In so low a symmetry the axes are the conductivity's principal ones, which are found anew at each doping and temperature.", "While one sign of carrier conducts, the coefficient depends on how the relaxation time changes with energy, and not on its length. The second set of values has scattering in proportion to the density of states, which in doped crystals missed measurements by more, nearly always falling short, and sometimes had the wrong sign.", "Doping only moves the Fermi level in the static crystal's bands, which is crude at 10²¹ per cm³. Phonon drag and polarons are left out, and whether the crystal can be so doped or so heated isn't calculated.", "The remaining notes are on the crystal's structure and ground state.", "r²SCAN puts Cu's and Ag's filled d levels too high, so such a compound's gap is typically 0.6 to 1.1 eV too narrow, and can close."], "caution": "Some of these results are doubtful; see the notes after them.", "structure": {"cell": {"a": 10.816, "b": 6.32, "c": 7.514, "beta": 131.18}, "sites": [["Ba", "2a", 0, 0, 0], ["Cu", "4c", 0.2003, 0.9423, 0.6227], ["Sn", "2b", 0, 0.505, 0.5], ["S", "4c", 0.1715, 0.7397, 0.8357], ["S", "4c", 0.1765, 0.2696, 0.4968]], "relaxed_in": "r²SCAN", "starting_structure": "a calculated one from the Alexandria database"}, "values": {"net_doping_per_cm3": [1e+18, 1e+19, 1e+20, 1e+21], "seebeck_coefficient_microvolt_per_K": {"300 K": [665, 467, 274, 101], "600 K": [743, 545, 348, 156], "900 K": [781, 583, 384, 189]}, "seebeck_coefficient_with_scattering_by_density_of_states_microvolt_per_K": {"300 K": [579, 383, 202, 77], "600 K": [696, 498, 303, 128], "900 K": [749, 550, 354, 166]}, "seebeck_coefficient_by_axis_microvolt_per_K": {"best conducting": {"300 K": [677, 479, 284, 109], "600 K": [756, 558, 360, 169], "900 K": [794, 595, 397, 200]}, "second": {"300 K": [651, 453, 262, 92], "600 K": [727, 528, 331, 138], "900 K": [762, 564, 366, 170]}, "third": {"300 K": [658, 460, 265, 87], "600 K": [726, 528, 330, 136], "900 K": [760, 562, 364, 166]}}, "conductivity_over_relaxation_time_1e18_per_ohm_m_s": {"300 K": [0.018, 0.18, 1.7, 15], "600 K": [0.015, 0.15, 1.5, 14], "900 K": [0.013, 0.13, 1.3, 12]}, "conductivity_over_relaxation_time_by_axis_1e18_per_ohm_m_s": {"best conducting": {"300 K": [0.027, 0.27, 2.7, 26], "600 K": [0.026, 0.26, 2.5, 24], "900 K": [0.024, 0.24, 2.3, 23]}, "second": {"300 K": [0.022, 0.21, 2.1, 17], "600 K": [0.016, 0.16, 1.6, 14], "900 K": [0.013, 0.13, 1.3, 11]}, "third": {"300 K": [0.0043, 0.043, 0.42, 3.4], "600 K": [0.0033, 0.033, 0.32, 2.8], "900 K": [0.0026, 0.026, 0.26, 2.3]}}, "fermi_level_below_the_valence_band_top_eV": {"300 K": [-0.13, -0.07, 0.0, 0.09], "600 K": [-0.32, -0.2, -0.08, 0.06], "900 K": [-0.53, -0.35, -0.17, 0.03]}, "conductivity_mass_in_electron_masses": {"300 K": [1.6, 1.6, 1.6, 1.8], "600 K": [1.9, 1.9, 1.9, 2.1], "900 K": [2.2, 2.2, 2.2, 2.3]}, "seebeck_mass_in_electron_masses": {"300 K": [3.8, 3.8, 3.8, 3.6], "600 K": [3.5, 3.5, 3.4, 3.2], "900 K": [3.1, 3.1, 3.1, 2.9]}, "highest_power_factor_over_relaxation_time_1e10_W_per_m_K2_s": {"300 K": 18, "600 K": 34, "900 K": 43}, "doping_at_that_power_factor_per_cm3": {"300 K": 4e+20, "600 K": 8e+20, "900 K": 1e+21}, "seebeck_coefficient_at_that_power_factor_microvolt_per_K": {"300 K": 158, "600 K": 174, "900 K": 189}, "gap_of_these_bands_eV": 2.13}, "ground_state": {"method": "r²SCAN", "program": "dft", "energy_above_hull_meV_per_atom": 29, "magnetic_order": "none"}, "notes_on_the_results": {"notes": ["The bands are r²SCAN's, corrected by a fit to HSE06's own levels at 44 k-points. Near the edges the fit misses a point that is left out of it by about 5 meV, on average.", "The bands have a gap of 2.13 eV, against a gap of 1.21 eV in r²SCAN with spin–orbit coupling.", "Within 0.3 eV of their top, the valence bands have maxima at the zone-boundary point k = (1, 0, 0) (one valley), at Γ (one valley, 0.02 eV lower), at the zone-boundary point k = (0, 0, 0.5) (one valley, in one spin–orbit branch, 0.03 eV lower) and at Γ (one valley, 0.09 eV lower). Here k is in the reciprocal axes of the conventional cell. Valleys with a barrier of under 15 meV between them count as one. Where the coupling parts the spins, a valley that is named for a point may lie beside it.", "The highest power factor is sought among the dopings of 10¹⁷ to 10²¹ per cm³ that give the coefficient the carriers' own sign, and leave the Fermi level within 0.5 eV of the gap. At 900 K it is still rising at one of those limits.", "The remaining notes are on the crystal's structure and ground state.", "The crystal lies 29 meV per atom above another structure of this formula, one from the Materials Project in space group P3_121."]}, "run_times": {"this_property": ["r²SCAN+SOC single point with band energies, 6 runs (8 atoms, 45 k-points): from 5 s (bands at 10 k-points) to 20 s (bands at 158 k-points) on 16 vCPUs, summing to 69 s.", "Gaussian-process model of a hybrid's correction to the bands, 3 runs: 2 s each on 4 vCPUs (Intel Xeon), summing to 6 s.", "HSE06+SOC single point with band energies, 2 runs (8 atoms, 3×3×3 k-mesh, light settings): 48 s (bands at 15 k-points) and 1.8 min (bands at 19 k-points) on 16 vCPUs.", "BoltzTraP2, band interpolation and Boltzmann transport (8 atoms, 14 bands, 258 irreducible k-points): 8 s on 4 vCPUs (Intel Xeon).", "BoltzTraP2, band interpolation and search for valleys (8 atoms, 14 bands, 258 irreducible k-points): 3 s on 4 vCPUs (Intel Xeon).", "Together these used 61 vCPU-minutes."]}}